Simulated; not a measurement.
{"formula": "YBr4", "space_group": "C2/m", "property": "refractive index and optical absorption", "method": {"name": "r²SCAN+rVV10 by independent particles, moved to HSE06's gap, without excitons, local fields, phonons or spin–orbit coupling", "program": "dft", "known_error": "In our tests on 54 crystals with direct gaps over 1.2 eV, it missed the refractive index measured below the gap by 3% on average, while Abbe numbers were about a quarter too high, and absorption near the edge was often only half the measured."}, "notes": ["Local fields would lower the index and the absorption most for light polarised perpendicular to its layers. In our tests on four layered semiconductors, that index less the one within the layers was 0.2 to 0.6 too high, so a large birefringence may be half the real one, and a small one many times too small or of the wrong sign.", "The onsets share the error of HSE06's gap. In our tests on 150 semiconductors to which it gave 1 to 4 eV, HSE06 missed the measured gap by 0.3 eV on average, and was up to about 1 eV too narrow in ionic ones.", "Coordinates of k are in the reciprocal axes of the conventional cell.", "The remaining notes are on the crystal's structure and ground state.", "The gap of a halide in r²SCAN+rVV10 is typically 25 to 35% too narrow, by our tests."], "caution": "Some of these results are doubtful; see the notes after them.", "values": {"refractive_index_at_long_wavelengths": 1.75, "electronic_permittivity": 3.07, "refractive_index_at_589_nm": 1.79, "refractive_index_at_589_nm_by_polarisation": {"at 36° from c": 1.73, "along b": 1.74, "at 27° from a": 1.9}, "birefringence_at_long_wavelengths": 0.145, "birefringence_at_589_nm": 0.168, "abbe_number": 25, "onset_of_direct_absorption_at_1_per_μm_eV": 3.37, "onset_above_band_gap_eV": 0.03, "onset_of_direct_absorption_at_10_per_μm_eV": 4.81, "direct_absorption_at_589_nm_per_μm": 0, "efficiency_of_an_ideal_solar_cell_0.5_μm_thick_by_direct_absorption_percent": 1.1}, "structure": {"cell": {"a": 7.201, "b": 12.289, "c": 9.162, "beta": 99.18}, "sites": [["Y", "4g", 0, 0.1693, 0], ["Br", "4i", 0.0962, 0, 0.8207], ["Br", "4i", 0.3577, 0, 0.5417], ["Br", "8j", 0.1464, 0.3206, 0.8229]], "relaxed_in": "r²SCAN+rVV10", "starting_structure": "a calculated one from the Alexandria database"}, "ground_state": {"method": "r²SCAN+rVV10", "program": "dft", "energy_above_hull_meV_per_atom": 54, "magnetic_order": "none"}, "notes_on_the_results": {"notes": ["Every transition is moved up by 1.00 eV, which makes the least direct gap 3.37 eV, as in HSE06. The band gap in HSE06 is 3.34 eV, and without phonons nothing is absorbed between the two.", "The transition across r²SCAN+rVV10's least direct gap, at a point near k = (0.48, 0.17, 0), is weak: its Kane energy 2|p|²/m is 0.08 eV, as a mean over polarisations. The first transition at that point whose mean Kane energy is 1 eV or more lies 1.82 eV higher.", "Some polarisation reaches 1 per μm at 3.37 eV, but from 3.70 to 4.41 eV none does, and only at 4.73 eV do they all. The first polarisation lies at 18° from c and the last at 49° from a, 68° apart. In between, the strongest absorption falls back to 0.00 per μm, at 3.97 eV.", "Up to 10 eV, the mean ε₂, smoothed by 0.1 eV, has peaks of 1.2 at 5.2 eV, 4.1 at 6.1 eV and 5.8 at 8.0 eV.", "Spin–orbit coupling, which is left out, narrows the band gap by 0.09 eV, and may move the onsets by as much.", "A weaker band lies below the main absorption, and the onset at 1 per μm may be either's."]}, "run_times": {"this_property": ["HSE06 single point with band energies (10 atoms, 24 k-points, bands at 4 k-points): 11 s on 16 vCPUs (AMD EPYC).", "r²SCAN+rVV10 single point with independent-particle optics (10 atoms, 45 k-points, 116 bands, k·p interpolation between the k-points): 38 s on 4 vCPUs (AMD EPYC).", "r²SCAN+rVV10 single point with independent-particle optics (10 atoms, 45 k-points, 1 k-point for the optics, 33 empty bands): 20 s on 4 vCPUs (AMD EPYC).", "Together these used 6.8 vCPU-minutes."]}}